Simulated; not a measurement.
{"series": "Guests put into the same voids of amorphous Ru₅₀Zr₅₀, in which only the guest changes", "guest": "Ti", "host": "amorphous Ru₅₀Zr₅₀", "what": "One extra Ti atom, put in turn into each cell's roomiest void and the roomiest that lies 4.5 Å or more from that, and the lowest way that was found out of the place in which it comes to rest. That can be the site of a host atom, which it has pushed away. These are single hops, often uphill or with neighbours moving too, and not a path across the film.", "method": "Plane-wave PAW DFT in our DFT code, in neutral cells at the host's own lattice, with a Gaussian smearing of 0.1 eV and no vibrational terms. r²SCAN relaxed the atoms to about 0.025 eV/Å, and ran climbing-image elastic bands to 0.06, at the one k-point (¼, ¼, ¼) and without the program's default test that a top has only one unstable direction. Its energies are single points with a search for lower electronic states, on a shifted 2×2×2 mesh, with a smooth cutoff centred on 510 eV, and are extrapolated to no smearing. PBEsol and RPBE have the same structures, scaled to the host's volume in that functional, with no relaxation or search of their own, so a very low barrier can come out negative. They start from r²SCAN's state, or for a foreign guest from V to Ni afresh, with a moment on it.", "search": "The learned potential PET-MAD-S 1.6 let the guest fall, up to six times, to any lower state that it found within 2 Å or behind a barrier under 0.3 eV. It then pulled it in up to 16 directions until it rested in a well 2 Å or more away, and relaxed up to six of those paths. r²SCAN ran up to four of the lowest. From r²SCAN's start, another learned potential then made bands to up to 32 points around the guest, and r²SCAN ran up to three of the lowest. Where r²SCAN met a lower start, both searches proposed again from there, for up to six rounds in all. r²SCAN's lowest band from the last start that moves the guest 1.8 Å or more is given, with any that ends in a well preferred.", "definitions": "The solution energy is the cell's with the guest, less the host's and that of an atom of the guest's element. Where the host relaxed to a lower state once the guest was taken out, that state is the reference (host_settled_by_eV). The barrier is the path's top over its start, and the top over the element is the sum of those two. Any settling of the glass along the path counts in its top and end. An element's reference is its crystal, relaxed in each functional: hexagonal close-packed Ti. A rate is (kT/h) exp(−barrier/kT), with that prefactor assumed, for a guest that is already at the start. It ignores the hop back, and so is no rate of diffusion. Neighbours lie within 0.45 Å of the sum of the two covalent radii. Charges and volumes are Bader's, and are null where the program warned of unstable basins at or beside the guest, and for Be, whose charges proved erratic. Moments are Hirshfeld's, and in a host that is otherwise no magnet a small one on the cell alone may be an artefact. atoms_near lists those within 3.6 Å of the guest, by their x, y and z from it in Å. band is at the one k-point, and gives each image's distance of the guest from its start in Å, and its energy in eV. Of the other bands, an unfinished one was usually stopped as too high, so its top is no saddle, and one to no well ends under 0.05 eV below its top. band's_warnings are the program's own codes. estimated_change_at_a_relaxed_volume_eV comes from the pressures and the bulk modulus, and isn't included in any value.", "lab_check": "This missed its check. In 16 scored cases in glasses of metals alone, the main method's mean barrier was on average 48% from the measured activation energy of diffusion (Hahn et al., 1987; Dörner and Mehrer, 1991; Sharma et al., 1994; Faupel et al., 2003; Rigoni et al., 2024), and too low in all, where our mark was 20%. So these single hops' barriers and rates shouldn't be taken for those of long-range diffusion. Changes between guests in one glass were off by a mean of 0.18 eV, or 65% of their measured size, and 8 of the 8 over 0.3 eV had the right sign. Ag's mean barrier in CuZr was 32% over a doubtful measurement that we had set aside beforehand. No solution energy was checked.", "known_errors": "Sites differ, so in nitrides and carbides a case's mean solution energy has a standard error of about 0.24 eV (34% of its typical size), and its mean barrier one of 0.23 eV (18%). In other hosts those are 0.16 eV (26%) and 0.18 eV (16%). A missed path leaves a barrier too high, and a missed site leaves a solution energy too high and usually its barrier too low. A settling of the glass that no run exposed counts as binding, and leaves a solution energy too low. The later rounds of the search lowered the first round's top by over 0.1 eV in 161 of 791 voids. In 5% of hops the motion across the top is chiefly the host's, so the barrier of the guest's own step may differ. In 15 cases, a search twice as hard from another seed moved 90 solution energies by a mean of 0.24 eV (31% of their mean size): 22 down and 14 up by over 0.1 eV, and at worst by 2.0. It moved 88 barriers by a mean of 0.29 eV (22% of their mean size): 22 down and 24 up by over 0.1 eV, and at worst by 2.5. It moved those 15 cases' mean barriers by a mean of 0.16 eV (12% of their mean size). Going from the one k-point to the mesh moved 1309 barriers of voids and vacancies by a mean of 0.05 eV (5% of their mean size), and a 3×3×3 mesh then moved 16 voids' barriers by a mean of 0.02 eV (1% of their mean size). VASP's r²SCAN, on the same structures, differed from 23 barriers by a mean of 0.005 eV (0.5% of their mean size). The test of a top's order left 13 voids' barriers unchanged, 12 of them in metallic glasses. Three more, in trial cells of nitrides, gave no comparison, as the repeat found a lower start. No larger cell was tried.", "the_host": {"cells": "3 periodic cells with no surface, chosen from four or five for a low energy and no strong Bragg peak, though so small a cell can be partly ordered or demixed. Learned potentials quenched them from the melt (NEP89, under 1 GPa, at about 7 and 30 K/ps; PET-MAD-S 1.6 at about 50 K/ps). The learned PET-MAD-S 1.6 annealed each briefly and kept whichever of 570 or more local disturbances, swaps of unlike atoms among them, lowered it, and r²SCAN relaxed it to about zero stress. Such a glass can still settle further, and a deposited film can be more porous, less pure or crystalline.", "atoms_in_a_cell": {"Ru": 50, "Zr": 50}, "in_r²SCAN_without_spin": {"density_g_cm3": 8.82, "one_cell's_rough_bulk_modulus_GPa": 170, "states_at_the_Fermi_level_per_eV_and_atom": 0.71}}, "over_the_voids": {"solution_energy_eV": {"count": 6, "r²SCAN's_range": [-0.6, 0.31], "r²SCAN's_standard_error": 0.14, "methods'_agreement_beyond_0.05_eV": {"on_each_member's_sign": {"agree": 5, "disagree": 1}, "on_each_pair's_order": {"agree": 14, "disagree": 0, "too_close_to_tell": 1}}}, "barrier_eV": {"count": 6, "r²SCAN's_range": [0.6, 1.84], "r²SCAN's_standard_error": 0.23, "methods'_agreement_beyond_0.05_eV": {"on_each_member's_sign": {"agree": 6, "disagree": 0}, "on_each_pair's_order": {"agree": 13, "disagree": 1, "too_close_to_tell": 1}}}, "top_over_the_element_eV": {"count": 6, "r²SCAN's_range": [0.34, 2.01], "r²SCAN's_standard_error": 0.23, "methods'_agreement_beyond_0.05_eV": {"on_each_member's_sign": {"agree": 6, "disagree": 0}, "on_each_pair's_order": {"agree": 14, "disagree": 0, "too_close_to_tell": 1}}}}, "voids": [{"cell": 1, "took_the_site_of_a_host_atom": "Ru", "doubts": ["Some of these results are doubtful; see the notes after them."], "solution_energy_eV": {"r²SCAN": -0.26, "PBEsol": -0.47, "RPBE": -0.32}, "barrier_eV": {"r²SCAN": 1.34, "PBEsol": 1.45, "RPBE": 1.33}, "top_over_the_element_eV": {"r²SCAN": 1.08, "RPBE": 1.01}, "end_over_start_eV": {"r²SCAN": 1.37, "PBEsol": 1.42, "RPBE": 1.33}, "log10_of_the_hop's_rate_per_s": {"100 °C": {"r²SCAN": -5.2, "PBEsol": -6.7, "RPBE": -5.0, "spread": 1.7}, "400 °C": {"r²SCAN": 3.1, "PBEsol": 2.3, "RPBE": 3.2, "spread": 0.9}}, "in_r²SCAN": {"start's_distance_from_the_void_Å": 1.7, "at_the_start": {"neighbours": {"Ru": {"count": 5, "shortest_Å": 2.4, "mean_Å": 2.8}, "Zr": {"count": 8, "shortest_Å": 2.99, "mean_Å": 3.2}}, "volume_Å³": 12.7, "moment_μB": 0.0, "atoms_near": "Ru -0.27 -2.24 0.81; Ru -2.24 0.92 -1.06; Ru 1.73 -0.66 2.09; Ru -0.58 2.85 0.22; Zr 2.86 0.88 -0.09; Zr 0.94 -2.15 -1.86; Zr -2.10 -1.94 -0.98; Zr -2.67 0.16 1.42; Zr 0.72 1.79 2.38; Zr 0.87 2.29 -1.92; Ru 2.55 -2.03 0.15"}, "host_atoms_displaced_over_1_Å_at_the_start": {"Ru": 1}, "rise_in_the_cell's_pressure_on_insertion_GPa": 1.43, "estimated_change_at_a_relaxed_volume_eV": {"solution_energy": -0.07, "barrier": -0.05}, "at_the_top": {"neighbours": {"Ru": {"count": 7, "shortest_Å": 2.36, "mean_Å": 2.91}, "Zr": {"count": 5, "shortest_Å": 2.84, "mean_Å": 3.0}}, "charge_e": 0.97, "volume_Å³": 12.8, "moment_μB": 0.0}, "moving_most_across_the_top": "the guest", "at_the_end": {"neighbours": {"Ru": {"count": 8, "shortest_Å": 2.52, "mean_Å": 2.91}, "Zr": {"count": 5, "shortest_Å": 2.77, "mean_Å": 3.01}}, "charge_e": 1.0, "volume_Å³": 12.4, "moment_μB": 0.0}, "jump_Å": 2.65, "neighbours_left_behind": 6, "other_atoms_that_moved_over_1_Å": ["Zr 1.8", "Ru 1.6"], "band": [[0.0, 0.0], [0.1, 0.07], [0.2, 0.04], [0.2, 0.23], [0.2, 0.24], [0.4, 0.37], [0.8, 0.69], [1.2, 1.08], [1.6, 1.28], [2.1, 1.41], [2.6, 1.36]], "other_bands'_tops_eV": ["2.29 (unfinished)", "3.09 (unfinished)", "3.22 (unfinished)", "3.94 (unfinished)"], "moved_with_spin": false, "rise_in_the_cell's_pressure_from_start_to_top_GPa": 0.42}, "notes_on_the_results": {"doubts": ["The end lies under 0.05 eV below the top, on the band or in the single points, so the guest may fall straight back."]}}, {"cell": 1, "solution_energy_eV": {"r²SCAN": -0.26, "PBEsol": -0.36, "RPBE": -0.22}, "barrier_eV": {"r²SCAN": 0.6, "PBEsol": 0.8, "RPBE": 0.61}, "top_over_the_element_eV": {"r²SCAN": 0.34, "PBEsol": 0.44, "RPBE": 0.39}, "end_over_start_eV": {"r²SCAN": 0.48, "RPBE": 0.55}, "log10_of_the_hop's_rate_per_s": {"100 °C": {"r²SCAN": 4.8, "PBEsol": 2.0, "RPBE": 4.7, "spread": 2.8}, "400 °C": {"r²SCAN": 8.7, "PBEsol": 7.1, "RPBE": 8.6, "spread": 1.6}}, "in_r²SCAN": {"start's_distance_from_the_void_Å": 4.5, "at_the_start": {"neighbours": {"Ru": {"count": 7, "shortest_Å": 2.33, "mean_Å": 2.81}, "Zr": {"count": 5, "shortest_Å": 2.78, "mean_Å": 2.99}}, "charge_e": 1.17, "volume_Å³": 10.5, "moment_μB": 0.0, "atoms_near": "Ru 1.93 -0.16 1.29; Ru -0.03 1.41 -2.08; Ru -2.61 0.57 0.45; Ru -0.35 1.50 2.27; Zr -1.93 -0.91 -1.78; Ru 0.51 -2.54 1.12; Zr 2.03 -1.69 -1.39; Zr -0.98 -0.92 2.68; Zr -1.10 2.83 -0.07; Ru -2.10 -2.15 0.54; Zr 2.70 1.39 -0.77; Ru -0.23 -3.19 -1.37; Ru 0.46 -1.01 -3.38"}, "host_atoms_displaced_over_1_Å_at_the_start": {"Zr": 1}, "rise_in_the_cell's_pressure_on_insertion_GPa": 1.32, "estimated_change_at_a_relaxed_volume_eV": {"solution_energy": -0.06, "barrier": -0.04}, "at_the_top": {"neighbours": {"Ru": {"count": 5, "shortest_Å": 2.38, "mean_Å": 2.81}, "Zr": {"count": 6, "shortest_Å": 2.65, "mean_Å": 2.97}}, "charge_e": 0.81, "volume_Å³": 12.6, "moment_μB": 0.0}, "moving_most_across_the_top": "the guest", "at_the_end": {"neighbours": {"Ru": {"count": 4, "shortest_Å": 2.27, "mean_Å": 2.7}, "Zr": {"count": 7, "shortest_Å": 2.64, "mean_Å": 3.09}}, "charge_e": 0.83, "volume_Å³": 12.5, "moment_μB": 0.0}, "jump_Å": 2.21, "neighbours_left_behind": 6, "other_atoms_that_moved_over_1_Å": ["Zr 1.2"], "band": [[0.0, 0.0], [0.3, 0.17], [0.7, 0.42], [1.2, 0.48], [1.6, 0.61], [2.0, 0.53], [2.2, 0.47]], "other_bands'_tops_eV": ["0.61", "1.10", "1.36 (unfinished)", "1.36 (unfinished)", "2.01 (unfinished)"], "moved_with_spin": false, "rise_in_the_cell's_pressure_from_start_to_top_GPa": 0.42}}, {"cell": 2, "solution_energy_eV": {"r²SCAN": -0.6, "PBEsol": -0.58, "RPBE": -0.55}, "barrier_eV": {"r²SCAN": 1.84, "PBEsol": 2.03, "RPBE": 1.83}, "top_over_the_element_eV": {"r²SCAN": 1.24, "PBEsol": 1.45, "RPBE": 1.27}, "end_over_start_eV": {"r²SCAN": -0.42, "PBEsol": -0.49, "RPBE": -0.39}, "log10_of_the_hop's_rate_per_s": {"100 °C": {"r²SCAN": -12.0, "PBEsol": -14.5, "RPBE": -11.8, "spread": 2.7}, "400 °C": {"r²SCAN": -0.6, "PBEsol": -2.0, "RPBE": -0.5, "spread": 1.5}}, "in_r²SCAN": {"start's_distance_from_the_void_Å": 1.4, "at_the_start": {"neighbours": {"Ru": {"count": 4, "shortest_Å": 2.32, "mean_Å": 2.65}, "Zr": {"count": 9, "shortest_Å": 2.92, "mean_Å": 3.22}}, "charge_e": 0.95, "volume_Å³": 12.8, "moment_μB": 0.0}, "host_atoms_displaced_over_1_Å_at_the_start": {"Ru": 1}, "rise_in_the_cell's_pressure_on_insertion_GPa": 1.88, "estimated_change_at_a_relaxed_volume_eV": {"solution_energy": -0.12, "barrier": -0.05}, "at_the_top": {"neighbours": {"Ru": {"count": 4, "shortest_Å": 2.24, "mean_Å": 2.42}, "Zr": {"count": 6, "shortest_Å": 2.71, "mean_Å": 2.97}}, "charge_e": 0.72, "volume_Å³": 11.7, "moment_μB": 0.0, "atoms_near": "Ru -0.11 -0.06 2.24; Ru -0.01 -1.40 -1.81; Ru -1.57 -2.01 0.35; Ru -0.97 2.39 0.21; Zr 0.68 1.64 -2.05; Zr 1.98 1.84 1.00; Zr -2.76 0.43 0.99; Zr 1.31 -2.55 0.85; Zr 2.86 -0.29 -1.13; Zr -2.22 0.76 -2.16"}, "moving_most_across_the_top": "Ru, 2.2 Å from the guest", "at_the_end": {"neighbours": {"Ru": {"count": 3, "shortest_Å": 2.32, "mean_Å": 2.42}, "Zr": {"count": 8, "shortest_Å": 2.77, "mean_Å": 3.09}}, "charge_e": 0.74, "volume_Å³": 12.7, "moment_μB": 0.0}, "jump_Å": 2.71, "neighbours_left_behind": 7, "other_atoms_that_moved_over_1_Å": ["Ru 2.2"], "band": [[0.0, 0.0], [0.0, 0.55], [1.2, 1.7], [1.6, 1.63], [1.6, 1.74], [1.2, 1.14], [1.3, 1.31], [1.3, 1.26], [1.8, 0.63], [2.5, -0.11], [2.7, -0.4]], "other_bands'_tops_eV": ["1.75", "2.18", "1.88 (unfinished)", "2.10 (unfinished)", "2.26 (unfinished)"], "moved_with_spin": false, "rise_in_the_cell's_pressure_from_start_to_top_GPa": 0.34}}, {"cell": 2, "took_the_site_of_a_host_atom": "Zr", "solution_energy_eV": {"r²SCAN": 0.31, "PBEsol": 0.33, "RPBE": 0.27}, "barrier_eV": {"r²SCAN": 1.7, "PBEsol": 1.84, "RPBE": 1.68}, "top_over_the_element_eV": {"r²SCAN": 2.01, "PBEsol": 2.17, "RPBE": 1.95}, "end_over_start_eV": {"r²SCAN": -0.38, "PBEsol": -0.42, "RPBE": -0.36}, "log10_of_the_hop's_rate_per_s": {"100 °C": {"r²SCAN": -10.1, "PBEsol": -11.9, "RPBE": -9.8, "spread": 2.1}, "400 °C": {"r²SCAN": 0.4, "PBEsol": -0.6, "RPBE": 0.6, "spread": 1.2}}, "in_r²SCAN": {"start's_distance_from_the_void_Å": 1.9, "at_the_start": {"neighbours": {"Ru": {"count": 5, "shortest_Å": 2.64, "mean_Å": 2.96}, "Zr": {"count": 8, "shortest_Å": 2.83, "mean_Å": 3.13}}, "charge_e": 0.95, "volume_Å³": 13.4, "moment_μB": 0.0}, "host_atoms_displaced_over_1_Å_at_the_start": {"Ru": 1, "Zr": 2}, "rise_in_the_cell's_pressure_on_insertion_GPa": 1.65, "estimated_change_at_a_relaxed_volume_eV": {"solution_energy": -0.09, "barrier": -0.13}, "at_the_top": {"neighbours": {"Ru": {"count": 4, "shortest_Å": 2.24, "mean_Å": 2.56}, "Zr": {"count": 8, "shortest_Å": 2.76, "mean_Å": 3.26}}, "charge_e": 0.75, "volume_Å³": 13.0, "moment_μB": 0.0, "atoms_near": "Ru -0.05 2.21 -0.39; Ru -0.72 -1.98 1.16; Ru -1.38 0.83 1.85; Zr -2.65 0.53 -0.54; Zr 2.36 -1.08 1.01; Zr 1.96 0.57 -2.04; Zr 0.85 -2.85 -0.84; Ru 2.52 1.84 0.33; Zr 0.61 2.48 2.33"}, "moving_most_across_the_top": "the guest", "at_the_end": {"neighbours": {"Ru": {"count": 7, "shortest_Å": 2.44, "mean_Å": 2.83}, "Zr": {"count": 7, "shortest_Å": 2.86, "mean_Å": 3.22}}, "charge_e": 1.26, "volume_Å³": 10.8, "moment_μB": 0.0}, "jump_Å": 3.35, "neighbours_left_behind": 7, "other_atoms_that_moved_over_1_Å": ["Zr 2.8", "Zr 2.7"], "band": [[0.0, 0.0], [0.5, 0.34], [1.1, 1.15], [1.8, 1.83], [2.3, 1.64], [2.6, 1.27], [2.7, 0.78], [2.7, 0.5], [2.9, 0.15], [3.1, -0.14], [3.4, -0.34]], "other_bands'_tops_eV": ["1.86", "2.12", "1.92 (to no well)", "2.61 (unfinished)"], "proposed_paths_that_gave_no_band": 1, "moved_with_spin": false, "rise_in_the_cell's_pressure_from_start_to_top_GPa": 0.91}}, {"cell": 3, "barrier_eV": {"PBEsol": 0.81, "RPBE": 0.65}, "end_over_start_eV": {"PBEsol": -0.17, "RPBE": -0.21}, "log10_of_the_hop's_rate_per_s": {"100 °C": {"r²SCAN": 2.9, "PBEsol": 2.0, "RPBE": 4.1, "spread": 2.1}, "400 °C": {"r²SCAN": 7.6, "PBEsol": 7.1, "RPBE": 8.3, "spread": 1.2}}, "in_r²SCAN": {"start's_distance_from_the_void_Å": 0.8, "at_the_start": {"neighbours": {"Ru": {"count": 5, "shortest_Å": 2.31, "mean_Å": 2.63}, "Zr": {"count": 6, "shortest_Å": 2.83, "mean_Å": 3.04}}, "charge_e": 1.06, "volume_Å³": 10.9, "moment_μB": 0.0}, "host_atoms_displaced_over_1_Å_at_the_start": {"Ru": 3, "Zr": 5}, "rise_in_the_cell's_pressure_on_insertion_GPa": 0.8, "estimated_change_at_a_relaxed_volume_eV": {"solution_energy": -0.02, "barrier": -0.03}, "at_the_top": {"neighbours": {"Ru": {"count": 8, "shortest_Å": 2.28, "mean_Å": 3.15}, "Zr": {"count": 6, "shortest_Å": 2.86, "mean_Å": 3.08}}, "charge_e": 1.03, "volume_Å³": 12.8, "moment_μB": 0.0, "atoms_near": "Ru -1.91 -1.24 -0.13; Ru -0.95 2.22 -0.90; Zr -0.12 2.19 1.83; Zr 0.71 -2.70 -0.82; Zr 2.79 0.70 0.69; Zr 1.59 1.43 -2.28; Ru -2.38 0.23 -2.15; Ru 2.77 -1.17 -1.29; Zr -1.81 -0.98 2.56; Zr -3.02 1.34 0.65; Ru 1.53 0.45 3.04; Ru 1.58 3.06 -0.22; Ru -0.56 -3.06 1.51; Ru 2.58 -1.96 1.33"}, "moving_most_across_the_top": "the guest", "at_the_end": {"neighbours": {"Ru": {"count": 6, "shortest_Å": 2.33, "mean_Å": 2.81}, "Zr": {"count": 7, "shortest_Å": 2.93, "mean_Å": 3.16}}, "charge_e": 1.01, "volume_Å³": 11.9, "moment_μB": 0.0}, "jump_Å": 2.3, "neighbours_left_behind": 5, "other_atoms_that_moved_over_1_Å": ["Ru 1.5", "Zr 1.1", "Ru 1.1", "Ru 1.0", "Ru 1.0", "Zr 1.0"], "band": [[0.0, 0.0], [0.2, 0.15], [0.3, 0.23], [0.7, 0.61], [1.4], [2.0, 0.85], [2.4, 0.67], [2.5, 0.62], [2.4, 0.38], [2.3, 0.1], [2.3, 0.0]], "other_bands'_tops_eV": ["0.98", "1.37 (unfinished)", "1.37 (unfinished)", "1.51 (unfinished)", "1.60 (unfinished)", "2.01 (unfinished)"], "moved_with_spin": false, "rise_in_the_cell's_pressure_from_start_to_top_GPa": 0.4}}, {"cell": 3, "solution_energy_eV": {"r²SCAN": 0.24, "PBEsol": 0.12, "RPBE": 0.2}, "barrier_eV": {"r²SCAN": 0.65, "PBEsol": 0.45, "RPBE": 0.56}, "top_over_the_element_eV": {"r²SCAN": 0.89, "PBEsol": 0.57, "RPBE": 0.75}, "end_over_start_eV": {"r²SCAN": 0.22, "PBEsol": 0.0, "RPBE": 0.17}, "log10_of_the_hop's_rate_per_s": {"100 °C": {"r²SCAN": 4.2, "PBEsol": 6.9, "RPBE": 5.4, "spread": 2.7}, "400 °C": {"r²SCAN": 8.3, "PBEsol": 9.8, "RPBE": 9.0, "spread": 1.5}}, "in_r²SCAN": {"start's_distance_from_the_void_Å": 1.6, "at_the_start": {"neighbours": {"Ru": {"count": 5, "shortest_Å": 2.5, "mean_Å": 2.65}, "Zr": {"count": 5, "shortest_Å": 2.79, "mean_Å": 3.0}}, "charge_e": 1.08, "volume_Å³": 11.8, "moment_μB": 0.0, "atoms_near": "Ru -1.57 -0.60 -1.85; Ru -0.01 -2.46 -0.58; Ru -0.96 0.63 2.37; Ru -2.01 1.83 -0.01; Zr 0.76 2.62 0.56; Zr -1.87 -1.64 1.34; Ru 2.60 0.79 0.98; Zr 2.12 -1.95 0.97; Zr -0.63 2.00 -2.25; Zr 2.72 0.85 -1.58"}, "host_atoms_displaced_over_1_Å_at_the_start": {"Zr": 1}, "rise_in_the_cell's_pressure_on_insertion_GPa": 1.48, "estimated_change_at_a_relaxed_volume_eV": {"solution_energy": -0.08, "barrier": 0.04}, "at_the_top": {"neighbours": {"Ru": {"count": 6, "shortest_Å": 2.37, "mean_Å": 2.93}, "Zr": {"count": 6, "shortest_Å": 2.77, "mean_Å": 2.99}}, "charge_e": 1.04, "volume_Å³": 11.9, "moment_μB": 0.0, "atoms_near": "Ru -1.46 1.20 1.43; Ru -0.41 -1.89 -1.75; Ru 2.46 1.01 -0.66; Zr -2.48 -1.19 0.27; Zr 0.38 2.74 -0.42; Zr 1.91 -2.06 -0.50; Zr 1.35 0.34 -2.75; Ru -0.26 -2.96 0.84; Zr -0.41 -1.34 2.86; Zr 2.23 0.70 2.26; Ru -2.40 2.04 -0.96; Ru -2.00 -0.21 -2.86"}, "moving_most_across_the_top": "the guest", "at_the_end": {"neighbours": {"Ru": {"count": 6, "shortest_Å": 2.55, "mean_Å": 2.89}, "Zr": {"count": 6, "shortest_Å": 2.75, "mean_Å": 2.95}}, "charge_e": 1.05, "volume_Å³": 11.8, "moment_μB": 0.0}, "jump_Å": 2.08, "neighbours_left_behind": 3, "other_atoms_that_moved_over_1_Å": ["Zr 1.4", "Zr 1.1"], "band": [[0.0, 0.0], [0.1, 0.15], [0.2, 0.08], [0.3, 0.1], [0.6, 0.35], [1.2, 0.61], [2.1, 0.3]], "other_bands'_tops_eV": ["1.05", "1.31", "1.00 (unfinished)", "1.15 (unfinished)", "1.31 (unfinished)", "1.45 (unfinished)"], "moved_with_spin": false, "rise_in_the_cell's_pressure_from_start_to_top_GPa": -0.5}}], "run_times": ["a search for paths on the learned potential PET-MAD-S 1.6 (101 atoms): 2,710 s on 16 vCPUs (Intel Xeon).", "r²SCAN relaxations and elastic bands in our DFT code, for a guest in a void, 15 runs (101 atoms): 63 to 190 s each on one H100.", "searches for saddles and their ends with a learned potential, and not DFT, 7 runs (101 atoms): 44 to 135 s each on one shared H100.", "searches for lower electronic states, and single points in r²SCAN, PBEsol and RPBE, in our DFT code, 7 runs (100 to 101 atoms): 48 to 147 s each on one H100.", "a search for paths on the learned potential PET-MAD-S 1.6, 2 runs (101 atoms): 1,860 to 2,275 s each on 4 vCPUs (AMD EPYC).", "r²SCAN relaxation of an element's crystal in our DFT code (2 atoms): 12 s on 8 vCPUs (AMD EPYC).", "PBEsol relaxation of an element's crystal in our DFT code (2 atoms): 8 s on 8 vCPUs (AMD EPYC).", "RPBE relaxation of an element's crystal in our DFT code (2 atoms): 8 s on 8 vCPUs (AMD EPYC).", "searches for lower electronic states, and single points in r²SCAN, PBEsol and RPBE, in our DFT code, 2 runs (100 atoms): 42 to 43 s each on one H200."]}